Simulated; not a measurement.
{"formula": "V3Cr3Mn2", "space_group": "Pmmm", "property": "magnetic moments under pressure", "method": {"name": "r²SCAN, from cells of slightly less and more volume with the shape and atoms relaxed, at 0 K", "program": "dft", "known_error": "In our tests of r²SCAN on three strongly magnetic metals, the net moment's fall with pressure was within 12% of the measured one in two of them, but three times too small in YFe₂, and in 29 crystals whose d ln m/d ln V was 1 or more, another meta-GGA found no magnetic order in half, and typically differed by a factor of two in the rest."}, "notes": ["r²SCAN can give V, Cr or Mn moments that are too large, or that the real metal lacks, and may then make it far too soft. In one test, on ten metals in which a third or more of the atoms were of those elements and had at least 1 μB, three bulk moduli were 24 to 43% below the measured ones, and the rest within 18%.", "The remaining notes are on the crystal's structure and ground state.", "r²SCAN puts the magnetic metals Cr, Fe and Co too low in energy beside many of their compounds, so one that has been made can seem unstable, most of all where that element is among its competing phases.", "r²SCAN can give a metal moments that are too large, or that the real one lacks, and can choose the wrong order.", "r²SCAN's large moments on V or Cr made several metals' volumes over 5% too large in our tests."], "structure": {"cell": {"a": 4.17, "b": 4.187, "c": 5.94}, "sites": [["V", "1a", 0, 0, 0], ["V", "1c", 0, 0, 0.5], ["V", "1f", 0.5, 0.5, 0], ["Cr", "1h", 0.5, 0.5, 0.5], ["Cr", "2r", 0, 0.5, 0.2508], ["Mn", "2s", 0.5, 0, 0.2495]], "relaxed_in": "r²SCAN", "starting_structure": "a calculated one from the Alexandria database"}, "values": {"log_moment_slope_with_log_volume": 2.21, "hydrostatic_bulk_modulus_GPa": 103}, "ground_state": {"method": "r²SCAN", "program": "dft", "energy_above_hull_meV_per_atom": 21, "magnetic_order": "ferrimagnetic"}, "notes_on_the_results": {"notes": ["With 2% less and more volume (steps of 0.02 in ln V), and the shape and atoms relaxed, in the same magnetic order, the pressure changes by +2.09 and −2.01 GPa, which is a bulk modulus of 103 GPa. Each 1% of volume changes a by 0.31%, b by 0.32% and c by 0.37%.", "The integral of the spin density's size, which is 2.31 μB per atom, changes by −4.63% when squeezed and by +4.20% when stretched, so d ln m/d ln V is 2.21. The net moment changes by −0.051 and +0.028 μB per formula unit."]}, "run_times": {"this_property": ["r²SCAN relaxation in a fixed cell, 6 runs (8 atoms, 840 k-points, spin-polarised): from 17 s (1 step) to 27 s (2 steps) on 16 vCPUs (AMD EPYC), summing to 2.2 min."]}}